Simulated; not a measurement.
{"formula": "Nb14MoRh", "space_group": "P4/mmm", "property": "plasma frequency and Fermi velocity", "method": {"name": "r²SCAN", "program": "The DFT code and BoltzTraP2 26.3.1", "known_error": "In our tests on 28 metals, its plasma frequencies missed the measured ones by 13% in the median and were mostly too high, most of all in the magnets Fe and FeSn, at 1.7 and 2.6 times the measured."}, "notes": ["BoltzTraP2 interpolated the bands from 484 irreducible k-points. The sums over the Fermi surface are at 300 K, without spin–orbit coupling. The plasma frequency is Drude's, unscreened. All electrons are taken to have one mean free path λ, which isn't calculated. Correlations that make electrons heavier are left out."], "values": {"plasma_frequency_eV": 6.67, "rms_fermi_velocity_1e5_m_per_s": 5.66, "resistivity_times_mean_free_path_1e-16_ohm_m2": 6.7, "lowest_plasma_frequency_eV": 6.61, "highest_plasma_frequency_eV": 6.7, "resistivity_times_mean_free_path_along_best_axis_1e-16_ohm_m2": 6.63, "resistivity_times_mean_free_path_along_worst_axis_1e-16_ohm_m2": 6.85}, "structure": {"cell": {"a": 6.529, "c": 6.565}, "sites": [["Nb", "1a", 0, 0, 0], ["Nb", "1c", 0.5, 0.5, 0], ["Nb", "2e", 0, 0.5, 0.5], ["Nb", "2f", 0, 0.5, 0], ["Nb", "8r", 0.2491, 0.2491, 0.254], ["Mo", "1b", 0, 0, 0.5], ["Rh", "1d", 0.5, 0.5, 0.5]], "relaxed_in": "r²SCAN", "starting_structure": "a calculated one from the Alexandria database"}, "ground_state": {"method": "r²SCAN", "program": "dft", "energy_above_hull_meV_per_atom": 3, "magnetic_order": "none"}, "notes_on_the_results": {"notes": ["The plasma frequency is 6.70 eV in the ab plane and 6.61 along c, with a root mean square of 6.67. On their own k-mesh, these sums have 0.93 states per eV and atom at the Fermi level.", "The resistivity times λ is 6.63 × 10⁻¹⁶ Ω m² in the ab plane and 6.85 along c, with a harmonic mean of 6.70."]}, "run_times": {"this_property": ["r²SCAN single point with band energies, 7 runs (16 atoms, 150 k-points): from 12 s (bands at 36 k-points) to 40 s (bands at 320 k-points) on 16 vCPUs (AMD EPYC), summing to 3.0 min.", "BoltzTraP2, band interpolation and Boltzmann transport, 4 runs (16 atoms): from 7 s (16 bands, 36 irreducible k-points) to 8 s (17 bands, 484 irreducible k-points) on 4 vCPUs (AMD EPYC), summing to 29 s.", "Together these used 50 vCPU-minutes."]}}